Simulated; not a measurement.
{"formula": "LaNbPO", "space_group": "P4/nmm", "property": "band gap", "method": {"name": "HSE06, without phonons or spin–orbit coupling", "program": "dft", "known_error": "In our tests HSE06 closed several narrow gaps, of up to 0.3 eV, and an optical one of 0.75 eV. A zero can also be false where the real crystal has a lower symmetry."}, "notes": ["The calculation keeps the crystal's symmetry, so it could miss a gap that needs orbitals or charges to order, or atoms to pair."], "values": {"band_gap_eV": 0.0}, "structure": {"origin_choice": 2, "cell": {"a": 4.046, "c": 9.265}, "sites": [["La", "2c", 0.25, 0.25, 0.367], ["Nb", "2a", 0.75, 0.25, 0], ["P", "2c", 0.25, 0.25, 0.8289], ["O", "2b", 0.75, 0.25, 0.5]], "relaxed_in": "r²SCAN", "starting_structure": "a calculated one from the Open Quantum Materials Database"}, "ground_state": {"method": "r²SCAN", "program": "dft", "energy_above_hull_meV_per_atom": 65, "band_gap_eV": 0.0, "magnetic_order": "none"}, "run_times": {"this_property": ["HSE06 single point with band energies (8 atoms, 147 k-points, bands at 11 k-points): 20 s on 16 vCPUs (AMD EPYC).", "HSE06 single point (8 atoms, 147 k-points): 14 s on 16 vCPUs (AMD EPYC).", "Together these used 9.1 vCPU-minutes."]}}